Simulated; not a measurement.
{"formula": "YMnFeO5", "space_group": "Pbam", "property": "band gap and magnetic moments under pressure", "method": {"name": "r²SCAN+U (U = 1.7 eV on Mn and 2.5 eV on Fe), from cells of slightly less and more volume with the shape and atoms relaxed, at 0 K", "program": "dft", "known_error": "In our tests of r²SCAN on nine mostly stiff crystals without moments, the gap's dE/d ln V was on average 1.0 eV from the measured one and its dE/dP 7 meV per GPa, though a soft crystal's error per GPa can be many times that, and those tests say nothing of a magnet's slopes."}, "notes": ["The remaining notes are on the crystal's structure and ground state.", "In our tests on oxides, the gap in r²SCAN with a U missed measured ones by 0.5 eV on average, and was about as often too wide as too narrow.", "r²SCAN+U can choose the wrong magnetic order, or give one to a crystal that really has none."], "caution": "Some of these results are doubtful; see the notes after them.", "structure": {"cell": {"a": 7.28, "b": 8.53, "c": 5.704}, "sites": [["Y", "4g", 0.1333, 0.3312, 0], ["Mn", "4e", 0, 0, 0.2502], ["Fe", "4h", 0.1092, 0.6465, 0.5], ["O", "4f", 0, 0.5, 0.2656], ["O", "4g", 0.1602, 0.0575, 0], ["O", "4h", 0.1495, 0.0686, 0.5], ["O", "8i", 0.1049, 0.7977, 0.2409]], "relaxed_in": "r²SCAN+U (U = 1.7 eV on Mn and 2.5 eV on Fe)", "starting_structure": "a calculated one from the Materials Project"}, "values": {"gap_slope_with_pressure_meV_per_GPa": 0.9, "gap_slope_with_log_volume_eV": -0.17, "least_direct_gap_slope_with_log_volume_eV": 2.92, "log_moment_slope_with_log_volume": 0.25, "hydrostatic_bulk_modulus_GPa": 178}, "ground_state": {"method": "r²SCAN+U", "program": "dft", "energy_above_hull_meV_per_atom": 0, "band_gap_eV": 1.39, "magnetic_order": "ferrimagnetic"}, "notes_on_the_results": {"notes": ["With 2% less and more volume (steps of 0.02 in ln V), and the shape and atoms relaxed, in the same magnetic order, the pressure changes by +3.69 and −3.44 GPa, which is a bulk modulus of 178 GPa. Each 1% of volume changes a by 0.53%, b by 0.24% and c by 0.23%.", "The r²SCAN+U gap changes by +2 meV when squeezed and by −5 meV when stretched, so dE/d ln V is −0.17 eV and dE/dP is 0.9 meV per GPa. The two sides differ, so that slope is rough.", "The least direct gap changes by −59 meV when squeezed and by +58 meV when stretched, so its dE/d ln V is 2.92 eV and its dE/dP is −16.4 meV per GPa.", "The integral of the spin density's size, which is 0.99 μB per atom, changes by −0.49% when squeezed and by +0.51% when stretched, so d ln m/d ln V is 0.25. The net moment doesn't change.", "A slope of under 1 eV in the volume is within the method's error, so even its sign is unsure."]}, "run_times": {"this_property": ["r²SCAN+U relaxation in a fixed cell, 6 runs (32 atoms, 120 k-points, spin-polarised): from 42 s (2 steps) to 83 s (5 steps) on 16 vCPUs (AMD EPYC), summing to 6.1 min.", "r²SCAN+U single point with band energies, 3 runs (32 atoms, 120 k-points, bands at 48 k-points, spin-polarised): 34 to 50 s each on 16 vCPUs (AMD EPYC), summing to 2.0 min.", "Together these used 2.2 vCPU-hours."]}}